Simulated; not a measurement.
{"material": "amorphous SiO₂/largely crystalline HfO₂ with an oxide layer of 75% Sn and 25% La", "family": "dipole layers between amorphous silica and largely crystalline hafnia", "design": {"dopant": "Sn", "codopant": "La", "share": 25}, "added_cations_1e14_per_cm2": {"La": 1.81, "Sn": 5.44}, "method": "Learned potentials made this structure. NEP89 quenched the two films, and PET-MAD relaxed them, and then, with every mass set to 25 u, melted the middle of the stack at 5000 K, held it at 3200 K for 4.5 ps, cooled it to 1400 K in 9 ps and then to 100 K, and relaxed it. r²SCAN at 500 eV (PAW, Γ point, dipole correction) then relaxed it for up to 12 steps, towards 0.12 eV/Å. Atoms tagged 0 stayed where the potentials put them, and those tagged 2 moved as one body. The undoped stacks' and crystalline oxides' values were calculated beforehand in the DFT code, with the same PAW files. A threshold shift is the vacuum step of a blank, which is the same stack with a layer of HfO₂, less this stack's.", "check_against_measurements": "This method missed its check: for six elements, differences between mean shifts were 0.32 V off, where 0.25 was allowed and predicting no change gives 0.44. That supports a large change's direction, and not its size. The other quantities are unchecked. No measured shift was compared for Sn.", "limits": "There is no silicon channel, gate metal or fixed charge, and the layer was put at the interface by hand. The potentials have no explicit long-range electrostatics. PET-MAD's energies favour large dipoles more than r²SCAN's do, so it probably exaggerates differences between layers. The slab's free faces can set its gap. The melt's height is fixed by an assumed volume for each oxide, which the added thickness mostly repeats.", "note": "This is one small glass. Its step scatters from glass to glass by 0.6 to 1.2 V, depending on the layer, so only the mean of many is a prediction. A state's shares are as the DFT code divides it among the atoms, and another division would give other shares.", "zero_of_the_shifts": "The blank only adds HfO₂ to HfO₂, which should shift nothing, yet its vacuum step lies 0.26 ± 0.05 V from that of the stack with no layer, for an unknown cause. So the zero of these shifts is unsure by about that much, and those from the blank were mostly more negative than the measured ones. This layer's mean shift is negative from the blank and positive from the stack with no layer, so the calculation doesn't show which way it moves a threshold.", "threshold_shift_of_all_cells_V": {"mean": -0.218, "standard_error": 0.074, "cells": 124, "mean_from_the_stack_with_no_layer": 0.048}, "r2SCAN": {"vacuum_step_hafnia_less_silica_eV": -1.18, "slab_gap_eV": 3.733, "highest_filled_state_shares": {"O": 0.95, "Si": 0.0, "Hf": 0.05, "Sn": 0.0, "La": 0.0}, "lowest_empty_state_shares": {"O": 0.6, "Si": 0.01, "Hf": 0.08, "Sn": 0.27, "La": 0.03}, "threshold_shift_V": 0.125, "largest_force_left_eV_per_angstrom": 0.1, "dopants": {"La": {"effective_coordination_number": 5.53, "oxygen_bond_angstrom": 2.478, "share_of_its_oxygens_on_Si": 0.27, "share_of_its_oxygens_on_Hf": 0.73}, "Sn": {"effective_coordination_number": 5.23, "oxygen_bond_angstrom": 2.034, "share_of_its_oxygens_on_Si": 0.25, "share_of_its_oxygens_on_Hf": 0.71}}, "Si_O_Si_bridges": 43, "oxygens_on_one_Si": 10, "O_O_bonds": 0}, "structure_from_the_learned_potentials": {"cell_angstrom": [10.5, 10.5, 29.0], "elements": "O Si O O O Si Si Si Si O O Si O O Si O O Si O O O Si O O O O O Si Si Si O O O O O Si O Si O Si O O O Si Si O O O Si Si O O Si O Si O O O O O O Si O O Si O O O O O O Si Hf O O Hf O Hf O Hf O O Hf O Hf O O O O O Hf Hf Hf O O Hf O O O Hf O Hf O Hf O O O O Hf Hf Hf Hf O Hf O O O Hf O O O O O Hf O Hf O O O O Hf O O O O Hf O O O O O Hf O O O O O O O Sn La Sn O O Sn O O O Sn O O O La O Sn O Sn", "tags": "00010110100001111010110111100011010001011100000110011110100001100101011122221121112222111111222122112222111122111222211221212211111221112122221111111111111111111111111", "positions_angstrom": [[9.705, 2.914, 5.114], [5.353, 4.503, 6.525], [2.316, 9.972, 5.638], [6.127, 3.528, 10.427], [0.91, 6.389, 7.454], [8.371, 6.059, 12.109], [6.558, 9.578, 10.837], [0.956, 6.766, 5.855], [2.292, 7.225, 11.306], [6.154, 0.969, 7.72], [7.594, 1.298, 5.552], [10.492, 2.656, 8.264], [0.578, 3.699, 7.169], [10.166, 10.145, 12.192], [4.826, 2.579, 10.909], [1.682, 7.353, 9.806], [1.653, 10.173, 10.41], [9.18, 1.547, 5.89], [7.396, 8.612, 9.864], [6.654, 5.392, 6.145], [1.052, 3.392, 11.441], [1.255, 9.812, 11.979], [1.204, 1.643, 8.642], [6.191, 6.358, 16.551], [6.8, 6.084, 12.47], [2.914, 6.447, 15.844], [9.275, 4.596, 12.119], [7.882, 5.614, 7.151], [3.874, 9.891, 6.175], [2.011, 6.292, 8.64], [1.43, 8.22, 12.225], [6.299, 6.176, 9.742], [5.508, 2.968, 6.008], [1.976, 5.711, 11.783], [10.183, 0.298, 5.541], [0.75, 9.684, 6.104], [4.953, 0.424, 5.472], [7.613, 7.103, 9.452], [9.308, 1.839, 7.489], [2.245, 4.363, 10.926], [9.752, 0.24, 9.701], [3.643, 3.662, 11.22], [0.666, 5.363, 5.032], [6.073, 1.426, 6.154], [3.725, 6.947, 6.337], [9.153, 5.271, 6.306], [5.13, 4.514, 8.146], [2.132, 4.824, 9.349], [9.963, 3.4, 11.158], [10.303, 4.247, 5.847], [4.221, 5.457, 5.88], [9.857, 3.449, 9.543], [0.776, 0.116, 9.095], [7.634, 0.189, 11.324], [6.29, 4.616, 9.254], [3.804, 10.355, 7.739], [9.299, 2.049, 11.678], [2.442, 7.147, 5.401], [4.506, 8.368, 6.1], [0.769, 9.697, 7.737], [0.193, 8.203, 5.638], [3.109, 5.213, 14.725], [4.094, 5.708, 13.58], [7.91, 7.113, 7.801], [4.909, 0.551, 8.689], [2.147, 0.032, 13.125], [7.689, 4.542, 8.372], [5.374, 10.068, 9.879], [3.37, 6.848, 7.934], [3.869, 7.518, 11.352], [8.699, 6.566, 10.585], [9.202, 0.509, 11.209], [0.968, 6.586, 23.53], [0.96, 2.584, 21.961], [0.968, 5.11, 22.146], [4.466, 1.332, 23.542], [6.1, 3.729, 20.338], [2.518, 10.413, 18.378], [2.718, 5.436, 23.962], [0.911, 2.625, 19.758], [3.833, 3.924, 15.348], [8.489, 6.762, 18.001], [6.216, 3.996, 22.436], [6.218, 0.184, 23.968], [0.964, 1.329, 23.541], [7.964, 10.363, 22.147], [1.144, 0.633, 19.619], [2.698, 3.443, 20.308], [6.368, 9.07, 20.361], [1.03, 6.37, 18.362], [4.458, 2.355, 19.744], [6.695, 0.13, 17.37], [7.966, 6.585, 23.532], [4.463, 7.833, 21.954], [0.966, 10.364, 22.14], [10.206, 5.178, 14.32], [2.715, 2.626, 23.916], [7.961, 2.586, 21.956], [1.603, 4.8, 14.316], [9.905, 2.388, 16.388], [6.219, 7.875, 23.909], [7.965, 1.334, 23.54], [4.467, 10.36, 22.153], [2.716, 3.994, 22.44], [9.399, 1.524, 19.735], [4.851, 8.233, 14.546], [2.893, 8.799, 17.022], [0.243, 3.483, 17.934], [6.216, 9.247, 22.437], [9.715, 9.25, 22.426], [4.578, 7.651, 16.5], [9.721, 5.268, 18.606], [4.05, 0.375, 19.541], [4.467, 6.58, 23.537], [2.71, 7.878, 23.907], [9.708, 2.63, 23.918], [7.962, 7.835, 21.947], [0.808, 7.756, 19.864], [10.302, 6.374, 15.924], [9.717, 5.441, 23.96], [4.465, 5.109, 22.146], [9.085, 6.678, 13.45], [9.716, 7.881, 23.897], [4.742, 8.109, 19.693], [4.463, 2.582, 21.957], [2.715, 9.246, 22.432], [9.797, 3.934, 20.282], [2.879, 2.003, 18.134], [9.67, 6.549, 20.192], [4.306, 6.625, 18.364], [8.012, 7.853, 19.755], [9.717, 0.186, 23.958], [6.216, 5.434, 23.96], [9.737, 9.118, 20.281], [2.716, 8.669, 20.053], [9.819, 10.478, 18.525], [2.712, 0.184, 23.961], [5.351, 9.037, 17.856], [7.966, 5.113, 22.144], [0.968, 7.835, 21.943], [6.213, 2.627, 23.911], [9.714, 3.998, 22.441], [0.662, 8.905, 18.194], [0.7, 0.714, 17.085], [5.632, 1.397, 16.154], [5.115, 1.636, 12.174], [4.853, 3.625, 18.059], [9.18, 3.947, 15.385], [0.539, 8.916, 15.307], [1.352, 0.21, 15.015], [5.137, 0.172, 13.986], [5.151, 7.177, 12.813], [8.56, 1.147, 17.185], [4.36, 1.832, 9.518], [7.803, 2.706, 19.791], [8.156, 9.307, 18.209], [6.361, 6.62, 19.766], [0.202, 1.76, 14.718], [6.01, 5.264, 18.313], [3.189, 0.809, 15.562], [6.406, 1.445, 19.053], [6.986, 9.635, 15.625], [8.149, 7.686, 15.88], [6.024, 8.966, 12.245], [3.998, 2.457, 16.549], [7.858, 4.209, 18.371], [1.299, 7.562, 16.62]]}, "structure_after_r2SCAN": {"cell_angstrom": [10.5, 10.5, 29.0], "elements": "O Si O O O Si Si Si Si O O Si O O Si O O Si O O O Si O O O O O Si Si Si O O O O O Si O Si O Si O O O Si Si O O O Si Si O O Si O Si O O O O O O Si O O Si O O O O O O Si Hf O O Hf O Hf O Hf O O Hf O Hf O O O O O Hf Hf Hf O O Hf O O O Hf O Hf O Hf O O O O Hf Hf Hf Hf O Hf O O O Hf O O O O O Hf O Hf O O O O Hf O O O O Hf O O O O O Hf O O O O O O O Sn La Sn O O Sn O O O Sn O O O La O Sn O Sn", "tags": "00010110100001111010110111100011010001011100000110011110100001100101011122221121112222111111222122112222111122111222211221212211111221112122221111111111111111111111111", "positions_angstrom": [[9.705, 2.914, 5.114], [5.353, 4.503, 6.525], [2.316, 9.972, 5.638], [6.149, 3.586, 10.42], [0.91, 6.389, 7.454], [8.62, 6.099, 11.999], [6.698, 9.611, 10.697], [0.956, 6.766, 5.855], [2.365, 7.212, 11.276], [6.154, 0.969, 7.72], [7.594, 1.298, 5.552], [10.492, 2.656, 8.264], [0.578, 3.699, 7.169], [10.305, 10.144, 12.167], [4.89, 2.604, 10.904], [1.661, 7.327, 9.818], [1.72, 10.12, 10.311], [9.18, 1.547, 5.89], [7.58, 8.674, 9.758], [6.654, 5.392, 6.145], [1.123, 3.346, 11.43], [1.398, 9.827, 11.896], [1.204, 1.643, 8.642], [6.863, 6.399, 16.241], [7.082, 6.119, 12.43], [3.467, 6.486, 15.555], [9.43, 4.621, 12.009], [7.882, 5.614, 7.151], [3.874, 9.891, 6.175], [2.011, 6.292, 8.64], [1.601, 8.25, 12.228], [6.354, 6.23, 9.758], [5.508, 2.968, 6.008], [1.912, 5.708, 11.824], [10.183, 0.298, 5.541], [0.75, 9.684, 6.104], [4.953, 0.424, 5.472], [7.694, 7.13, 9.425], [9.308, 1.839, 7.489], [2.29, 4.354, 10.937], [9.792, 0.257, 9.701], [3.687, 3.666, 11.232], [0.666, 5.363, 5.032], [6.073, 1.426, 6.154], [3.725, 6.947, 6.337], [9.153, 5.271, 6.306], [5.13, 4.514, 8.146], [2.167, 4.836, 9.374], [10.035, 3.368, 11.139], [10.303, 4.247, 5.847], [4.221, 5.457, 5.88], [9.878, 3.444, 9.538], [0.8, 0.114, 9.071], [7.724, 0.199, 11.332], [6.298, 4.663, 9.249], [3.804, 10.355, 7.739], [9.364, 2.043, 11.704], [2.442, 7.147, 5.401], [4.506, 8.368, 6.1], [0.769, 9.697, 7.737], [0.193, 8.203, 5.638], [3.577, 5.193, 14.513], [4.273, 5.69, 13.177], [7.91, 7.113, 7.801], [4.909, 0.551, 8.689], [2.405, 0.142, 12.845], [7.689, 4.542, 8.372], [5.456, 10.046, 9.808], [3.37, 6.848, 7.934], [3.946, 7.432, 11.197], [8.843, 6.574, 10.45], [9.303, 0.505, 11.224], [1.755, 6.794, 23.088], [1.747, 2.792, 21.519], [1.755, 5.318, 21.704], [5.253, 1.54, 23.1], [6.877, 3.982, 19.872], [3.226, 10.589, 17.897], [3.505, 5.644, 23.52], [1.722, 2.793, 19.269], [4.602, 4.089, 15.055], [9.237, 6.935, 17.582], [7.002, 4.204, 21.994], [7.005, 0.392, 23.526], [1.751, 1.537, 23.099], [8.751, 10.571, 21.705], [1.912, 0.784, 19.206], [3.483, 3.663, 19.9], [7.124, 9.246, 19.917], [1.748, 6.571, 17.925], [5.218, 2.535, 19.346], [7.318, 0.253, 17.129], [8.753, 6.793, 23.09], [5.25, 8.041, 21.512], [1.753, 10.572, 21.698], [10.813, 5.314, 13.924], [3.502, 2.834, 23.474], [8.748, 2.794, 21.514], [2.102, 4.597, 14.326], [10.419, 2.648, 16.024], [7.006, 8.083, 23.467], [8.752, 1.542, 23.098], [5.254, 10.568, 21.711], [3.503, 4.202, 21.998], [10.207, 1.733, 19.336], [5.428, 8.16, 14.323], [3.569, 8.902, 16.595], [0.938, 3.689, 17.482], [7.003, 9.455, 21.995], [10.502, 9.458, 21.984], [5.18, 7.597, 16.247], [10.478, 5.463, 18.192], [4.889, 0.577, 18.871], [5.254, 6.788, 23.095], [3.497, 8.086, 23.465], [10.495, 2.838, 23.476], [8.749, 8.043, 21.505], [1.572, 7.955, 19.439], [10.964, 6.578, 15.442], [10.504, 5.649, 23.518], [5.252, 5.317, 21.704], [9.479, 6.798, 13.185], [10.503, 8.089, 23.455], [5.498, 8.221, 19.321], [5.25, 2.79, 21.515], [3.502, 9.454, 21.99], [10.582, 4.135, 19.848], [3.445, 2.256, 17.801], [10.442, 6.746, 19.781], [4.985, 6.648, 18.124], [8.775, 8.02, 19.331], [10.504, 0.394, 23.516], [7.003, 5.642, 23.518], [10.494, 9.31, 19.854], [3.488, 8.896, 19.616], [10.516, 10.668, 18.135], [3.498, 0.392, 23.519], [6.055, 9.034, 17.455], [8.752, 5.321, 21.702], [1.755, 8.043, 21.501], [7.0, 2.835, 23.469], [10.501, 4.206, 21.999], [1.39, 9.114, 17.788], [1.314, 0.966, 16.718], [6.184, 1.464, 15.935], [5.298, 1.673, 12.127], [5.592, 3.719, 17.678], [9.704, 4.192, 15.002], [1.04, 9.144, 15.034], [1.836, 0.446, 14.739], [5.765, 0.173, 13.861], [5.384, 7.149, 12.563], [9.154, 1.347, 16.862], [4.387, 1.823, 9.539], [8.612, 2.902, 19.383], [8.867, 9.473, 17.801], [7.147, 6.778, 19.371], [0.63, 1.929, 14.364], [6.764, 5.344, 18.005], [3.716, 0.928, 15.337], [7.201, 1.611, 18.801], [7.602, 9.854, 15.289], [8.757, 7.856, 15.468], [6.169, 8.918, 12.039], [4.602, 2.603, 16.227], [8.634, 4.346, 17.924], [1.914, 7.758, 16.202]]}, "run_times": ["melt and quench of 2 cells with the learned potential PET-MAD, 64 runs (167 atoms): 2,199 to 6,487 s each on 4 vCPUs (AMD EPYC, Intel Xeon).", "r²SCAN relaxation, 127 runs (167 atoms): 126 to 1,233 s each on 16 vCPUs (AMD EPYC, Intel Xeon).", "HSE06 single point, 4 runs (167 atoms): 661 to 1,401 s each on 16 vCPUs (AMD EPYC, Intel Xeon)."]}